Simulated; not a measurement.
{"formula": "ScAu4ZnAl2", "space_group": "R-3m", "property": "optical response and colour of a metal", "method": {"name": "r²SCAN", "program": "dft", "known_error": "In our tests on 21 metals, its reflectance near 633 nm missed the measured one by 4 percentage points in the median, but by 19 to 28 in copper, TiN and AuAl₂, and in an earlier test by 38 in VN."}, "notes": ["The spectrum is that of independent particles, without local fields or spin–orbit coupling. The free electrons' damping isn't calculated, but taken as 0.1 eV. The transitions between bands are smeared by 0.1 eV, and their lifetimes, which would smooth peaks and dips, are left out.", "A reflectance is a flat surface's at normal incidence, and the colour is that of its mirror reflection in daylight. They and ε are means over polarisations. The film is free-standing and has that mean ε, and the sunlight is AM1.5G. The sphere is far smaller than the wavelength, and a value for a range is a mean over photon energy.", "r²SCAN puts the filled d bands of Au too high, so any transitions from them begin too low, in a true metal by some tenths of an eV.", "The lowest plasmon is taken as the first energy at which ε₁ rises through zero with an ε₂ under 2, or under 5 if that zero is sharp. The strongest peak of energy loss can lie far higher. Over 8 eV ε₁ often grazes zero, so the plasmon can be many eV wide, and another zero could have counted. Its energy hasn't been tested against measurement."], "values": {"unscreened_plasma_energy_of_free_electrons_eV": 5.94, "polarisation_of_plasmon_and_onset": "none, as they are those of the mean ε", "lowest_plasmon_eV": 12.47, "interband_onset_eV": null, "reflectance_percent": {"450 nm": 57, "550 nm": 58, "633 nm": 64, "650 nm": 65}, "permittivity_at_633_nm": {"ε1": -9.8, "ε2": 15}, "interband_ε2": {"0.5 eV": 91, "0.75 eV": 66, "1 eV": 48, "1.25 eV": 28, "1.5 eV": 20, "2 eV": 15, "3 eV": 13, "5 eV": 5.0}, "plasmonic_quality_−ε1/ε2_at_633_nm": 0.63, "colour_CIELAB": {"L*": 82, "a*": 1, "b*": 2, "C*": 2}, "sunlight_absorbed_by_an_opaque_piece_percent": 29, "daylight_through_a_10_nm_film_percent": 27, "width_of_hyperbolic_range_eV": 0.0, "absorption_of_a_small_sphere_in_water_um2_per_um3": {"400 to 700 nm": 18, "700 to 1350 nm": 3.4}, "mean_interband_ε2_from_800_to_2500_nm": 47}, "structure": {"cell": {"a": 4.42, "c": 24.117}, "sites": [["Sc", "3a", 0, 0, 0], ["Au", "6c", 0, 0, 0.1291], ["Au", "6c", 0, 0, 0.3889], ["Zn", "3b", 0, 0, 0.5], ["Al", "6c", 0, 0, 0.2493]], "relaxed_in": "r²SCAN", "starting_structure": "a calculated one from the Alexandria database"}, "ground_state": {"method": "r²SCAN", "program": "dft", "energy_above_hull_meV_per_atom": 86, "magnetic_order": "none"}, "notes_on_the_results": {"notes": ["The free electrons' plasma energy is 5.94 eV (6.0 across c and 5.9 along c). With the transitions between bands, the lowest plasmon lies at 12.47 eV, where the mean ε₁ rises through zero and ε₂, with the free electrons' part, is 1.6.", "The mean ε₂ of the transitions between bands is already over 1 at 0.3 eV, the lowest energy that is looked at, so no onset is given. A clear window, in which it stays under 1 just above the plasmon, is looked for only where the plasmon lies under 5 eV.", "At 633 nm, by axis, ε is −6.6 + 14i across c and −16 + 18i along c. Depending on the polarisation, it reflects 59% across c and 72% along c, a contrast of 13 points.", "The absorption of a small sphere of it in water has no strong, clear peak between 0.5 and 5 eV, but rises to 103 μm² per μm³ by 5 eV. The sphere's plasmon needs ε₁ near −3.5 and a small ε₂.", "From 6.79 eV to 7.22 eV, ε₁ is negative for one polarisation and positive for another. But to count as hyperbolic it has to be larger in size than ε₂ in both, and no such range is 0.05 eV wide. Within that stretch it comes nearest at 7.14 eV, where ε is −0.19 + 4.3i across c and 0.19 + 4.1i along c."]}, "run_times": {"this_property": ["r²SCAN single point with independent-particle optics (8 atoms, 500 k-points, 100 bands, k·p interpolation between the k-points): 67 s on 4 vCPUs (AMD EPYC)."]}}